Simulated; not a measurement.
{"material": "amorphous SiO₂/largely crystalline HfO₂ with an oxide layer of In", "family": "dipole layers between amorphous silica and largely crystalline hafnia", "design": {"dopant": "In", "codopant": null, "share": 50}, "added_cations_1e14_per_cm2": {"In": 7.26}, "method": "Learned potentials made this structure. NEP89 quenched the two films, and PET-MAD relaxed them, and then, with every mass set to 25 u, melted the middle of the stack at 5000 K, held it at 3200 K for 4.5 ps, cooled it to 1400 K in 9 ps and then to 100 K, and relaxed it. r²SCAN at 500 eV (PAW, Γ point, dipole correction) then relaxed it for up to 12 steps, towards 0.12 eV/Å. Atoms tagged 0 stayed where the potentials put them, and those tagged 2 moved as one body. The undoped stacks' and crystalline oxides' values were calculated beforehand in the DFT code, with the same PAW files. A threshold shift is the vacuum step of a blank, which is the same stack with a layer of HfO₂, less this stack's.", "check_against_measurements": "This method missed its check: for six elements, differences between mean shifts were 0.32 V off, where 0.25 was allowed and predicting no change gives 0.44. That supports a large change's direction, and not its size. The other quantities are unchecked. No measured shift was compared for In.", "limits": "There is no silicon channel, gate metal or fixed charge, and the layer was put at the interface by hand. The potentials have no explicit long-range electrostatics. PET-MAD's energies favour large dipoles more than r²SCAN's do, so it probably exaggerates differences between layers. The slab's free faces can set its gap. The melt's height is fixed by an assumed volume for each oxide, which the added thickness mostly repeats.", "note": "This is one small glass. Its step scatters from glass to glass by 0.6 to 1.2 V, depending on the layer, so only the mean of many is a prediction. A state's shares are as the DFT code divides it among the atoms, and another division would give other shares.", "zero_of_the_shifts": "The blank only adds HfO₂ to HfO₂, which should shift nothing, yet its vacuum step lies 0.26 ± 0.05 V from that of the stack with no layer, for an unknown cause. So the zero of these shifts is unsure by about that much, and those from the blank were mostly more negative than the measured ones. This layer's mean shift is negative from the blank and positive from the stack with no layer, so the calculation doesn't show which way it moves a threshold.", "threshold_shift_of_all_cells_V": {"mean": -0.026, "standard_error": 0.066, "cells": 124, "mean_from_the_stack_with_no_layer": 0.25}, "r2SCAN": {"vacuum_step_hafnia_less_silica_eV": -1.879, "slab_gap_eV": 2.541, "highest_filled_state_shares": {"Si": 0.01, "O": 0.95, "Hf": 0.02, "In": 0.01}, "lowest_empty_state_shares": {"Si": 0.02, "O": 0.5, "Hf": 0.04, "In": 0.45}, "threshold_shift_V": -0.523, "largest_force_left_eV_per_angstrom": 0.086, "dopants": {"In": {"effective_coordination_number": 4.4, "oxygen_bond_angstrom": 2.105, "share_of_its_oxygens_on_Si": 0.52, "share_of_its_oxygens_on_Hf": 0.48}}, "Si_O_Si_bridges": 41, "oxygens_on_one_Si": 14, "O_O_bonds": 0}, "structure_from_the_learned_potentials": {"cell_angstrom": [10.5, 10.5, 29.0], "elements": "Si O O O O O Si Si Si O O Si O O O O Si O Si O O Si Si O O O Si O O Si O O Si Si O Si O Si O O Si Si Si O O O O O Si O O O O O O O O O Si O O O Si O Si O Si O O O Si O Hf Hf Hf O O O O O O O O O O O O Hf Hf Hf O O Hf Hf Hf O Hf Hf O Hf Hf O O O O O Hf O O O Hf Hf O Hf O O O Hf O Hf O O O O O O O O Hf O O O O O O Hf Hf Hf O Hf O O O O O O O O O In In O In O In In In O In O O In O O", "tags": "11100010111010010101100000010100011110001100100101010010101101101001010122221122211221111112112221212121112211112111221221111222221221212221112211111111111111111111", "positions_angstrom": [[8.476, 4.235, 10.941], [9.197, 5.156, 9.803], [4.331, 10.33, 9.797], [1.648, 9.165, 5.622], [3.771, 7.743, 5.245], [7.476, 1.032, 5.886], [4.607, 1.274, 15.496], [8.667, 5.42, 8.299], [7.123, 6.156, 12.903], [10.286, 8.731, 11.693], [7.043, 3.932, 10.237], [5.131, 8.196, 6.032], [2.25, 9.636, 11.286], [7.151, 5.95, 8.179], [3.136, 3.356, 7.188], [6.955, 7.544, 12.157], [9.757, 3.975, 6.276], [9.157, 2.943, 11.538], [4.71, 3.02, 7.16], [4.972, 3.135, 11.468], [1.932, 4.318, 9.365], [0.182, 9.459, 6.239], [2.316, 7.725, 5.941], [6.136, 0.165, 7.908], [9.752, 8.157, 5.901], [8.655, 4.036, 7.465], [6.038, 0.501, 6.348], [0.644, 0.581, 12.781], [9.465, 2.635, 5.471], [2.013, 4.324, 11.003], [4.958, 1.707, 6.222], [1.26, 6.576, 5.522], [10.224, 6.617, 6.086], [3.703, 9.175, 10.757], [3.755, 3.918, 13.74], [5.864, 2.827, 10.147], [8.355, 5.39, 12.136], [5.891, 5.716, 7.19], [1.317, 1.88, 8.489], [0.708, 3.971, 6.993], [5.931, 0.031, 9.505], [4.476, 4.4, 12.371], [0.189, 0.71, 8.648], [9.818, 6.382, 7.658], [7.065, 9.978, 13.063], [0.458, 9.828, 7.814], [9.933, 0.17, 5.523], [6.48, 1.354, 10.266], [9.016, 1.282, 6.239], [2.041, 2.813, 11.546], [6.062, 6.858, 6.016], [0.069, 0.339, 10.198], [9.345, 1.273, 7.86], [4.539, 5.926, 8.081], [3.58, 7.781, 9.894], [2.402, 7.455, 7.551], [9.429, 6.883, 16.459], [9.585, 5.311, 5.348], [0.676, 10.061, 11.496], [3.388, 5.156, 11.437], [4.741, 8.423, 7.602], [4.739, 8.968, 12.0], [9.237, 6.12, 15.034], [5.104, 2.772, 8.704], [6.387, 9.051, 11.947], [5.697, 9.625, 5.525], [1.774, 3.389, 8.059], [0.76, 5.106, 11.637], [5.662, 4.224, 6.59], [5.752, 5.31, 12.865], [3.788, 7.325, 8.358], [6.712, 9.376, 10.36], [4.358, 4.423, 23.315], [7.858, 9.675, 23.334], [6.108, 1.758, 22.219], [7.858, 0.643, 21.941], [0.874, 10.13, 17.839], [6.135, 4.533, 19.766], [6.11, 8.381, 23.703], [4.359, 3.17, 21.731], [7.862, 8.425, 21.748], [9.375, 10.263, 15.98], [7.812, 10.147, 18.145], [6.106, 5.57, 23.748], [6.105, 0.324, 23.755], [6.262, 1.98, 20.05], [4.334, 7.219, 18.078], [2.621, 5.965, 18.284], [4.328, 8.598, 19.604], [6.088, 5.97, 18.294], [6.024, 7.267, 20.1], [4.358, 0.642, 21.933], [9.493, 6.068, 18.483], [0.791, 3.424, 19.601], [4.358, 9.677, 23.33], [0.858, 0.644, 21.934], [0.858, 4.424, 23.321], [7.865, 3.375, 19.59], [4.36, 8.422, 21.747], [6.04, 0.668, 18.384], [7.857, 4.423, 23.319], [4.238, 1.003, 13.949], [2.608, 0.327, 23.751], [9.586, 1.974, 19.938], [3.169, 1.19, 16.277], [9.567, 4.547, 19.945], [2.61, 7.013, 22.228], [9.605, 3.131, 23.694], [2.561, 7.264, 20.036], [4.433, 2.028, 18.305], [4.338, 3.449, 19.644], [0.928, 8.729, 19.647], [9.611, 8.383, 23.704], [7.797, 8.715, 19.665], [6.167, 5.268, 16.297], [2.466, 5.184, 16.268], [7.859, 5.898, 21.935], [9.607, 1.761, 22.223], [2.574, 9.831, 19.809], [9.61, 7.014, 22.229], [2.61, 5.572, 23.748], [0.716, 2.27, 17.828], [9.665, 9.805, 19.708], [9.662, 7.296, 20.076], [2.476, 2.031, 19.975], [2.609, 3.131, 23.686], [0.854, 3.171, 21.737], [9.609, 0.326, 23.755], [2.608, 1.76, 22.217], [7.858, 3.171, 21.734], [2.529, 4.559, 19.771], [9.608, 5.571, 23.749], [0.86, 5.896, 21.935], [0.985, 2.717, 14.469], [0.858, 8.422, 21.747], [9.56, 0.74, 18.227], [0.858, 9.678, 23.33], [6.109, 7.014, 22.227], [6.107, 3.129, 23.688], [2.71, 0.796, 18.245], [0.67, 4.905, 18.05], [0.944, 7.498, 17.969], [4.36, 5.896, 21.93], [2.608, 8.384, 23.701], [9.402, 4.529, 15.421], [6.056, 9.784, 19.892], [4.331, 10.025, 18.116], [7.749, 6.347, 14.386], [8.231, 2.121, 14.639], [0.006, 8.66, 16.442], [4.332, 4.522, 15.706], [7.971, 4.765, 18.012], [7.465, 3.53, 16.096], [7.74, 7.297, 18.277], [7.58, 0.158, 14.898], [0.859, 3.795, 16.18], [9.856, 2.223, 13.289], [5.859, 0.334, 16.107], [2.573, 1.97, 13.31], [7.861, 2.164, 17.822], [10.366, 6.835, 14.135], [10.422, 6.808, 12.071], [5.39, 2.732, 15.722], [4.305, 4.745, 18.058]]}, "structure_after_r2SCAN": {"cell_angstrom": [10.5, 10.5, 29.0], "elements": "Si O O O O O Si Si Si O O Si O O O O Si O Si O O Si Si O O O Si O O Si O O Si Si O Si O Si O O Si Si Si O O O O O Si O O O O O O O O O Si O O O Si O Si O Si O O O Si O Hf Hf Hf O O O O O O O O O O O O Hf Hf Hf O O Hf Hf Hf O Hf Hf O Hf Hf O O O O O Hf O O O Hf Hf O Hf O O O Hf O Hf O O O O O O O O Hf O O O O O O Hf Hf Hf O Hf O O O O O O O O O In In O In O In In In O In O O In O O", "tags": "11100010111010010101100000010100011110001100100101010010101101101001010122221122211221111112112221212121112211112111221221111222221221212221112211111111111111111111", "positions_angstrom": [[8.409, 4.154, 10.909], [9.137, 5.14, 9.829], [4.283, 10.313, 9.773], [1.648, 9.165, 5.622], [3.771, 7.743, 5.245], [7.476, 1.032, 5.886], [4.175, 0.862, 15.255], [8.667, 5.42, 8.299], [6.894, 5.965, 12.79], [10.238, 8.529, 11.527], [6.958, 3.882, 10.257], [5.131, 8.196, 6.032], [2.164, 9.622, 11.224], [7.151, 5.95, 8.179], [3.136, 3.356, 7.188], [6.643, 7.237, 11.884], [9.757, 3.975, 6.276], [9.101, 2.844, 11.438], [4.71, 3.02, 7.16], [4.878, 2.906, 11.41], [1.826, 4.369, 9.328], [0.182, 9.459, 6.239], [2.316, 7.725, 5.941], [6.136, 0.165, 7.908], [9.752, 8.157, 5.901], [8.655, 4.036, 7.465], [6.038, 0.501, 6.348], [0.418, 0.361, 12.713], [9.465, 2.635, 5.471], [1.916, 4.25, 10.952], [4.958, 1.707, 6.222], [1.26, 6.576, 5.522], [10.224, 6.617, 6.086], [3.624, 9.161, 10.72], [3.488, 3.635, 13.555], [5.842, 2.717, 10.134], [8.258, 5.256, 12.164], [5.891, 5.716, 7.19], [1.317, 1.88, 8.489], [0.708, 3.971, 6.993], [5.89, -0.041, 9.478], [4.332, 4.154, 12.28], [0.189, 0.71, 8.648], [9.818, 6.382, 7.658], [7.076, 9.598, 12.939], [0.458, 9.828, 7.814], [9.933, 0.17, 5.523], [6.492, 1.256, 10.245], [9.016, 1.282, 6.239], [1.923, 2.699, 11.346], [6.062, 6.858, 6.016], [-0.026, 0.277, 10.166], [9.345, 1.273, 7.86], [4.539, 5.926, 8.081], [3.538, 7.758, 9.886], [2.402, 7.455, 7.551], [9.0, 6.538, 16.413], [9.585, 5.311, 5.348], [0.559, 9.902, 11.399], [3.339, 5.012, 11.344], [4.741, 8.423, 7.602], [4.639, 8.914, 11.963], [8.84, 5.893, 14.949], [5.104, 2.772, 8.704], [6.266, 8.815, 11.81], [5.697, 9.625, 5.525], [1.774, 3.389, 8.059], [0.739, 5.026, 11.727], [5.662, 4.224, 6.59], [5.622, 4.995, 12.84], [3.788, 7.325, 8.358], [6.614, 9.225, 10.258], [3.836, 3.853, 23.035], [7.336, 9.105, 23.054], [5.586, 1.188, 21.939], [7.336, 0.073, 21.661], [0.442, 9.666, 17.589], [5.628, 3.972, 19.509], [5.588, 7.811, 23.423], [3.837, 2.6, 21.45], [7.34, 7.855, 21.468], [9.007, 9.823, 15.838], [7.299, 9.589, 17.851], [5.584, 5.0, 23.468], [5.583, -0.246, 23.475], [5.77, 1.409, 19.787], [3.845, 6.702, 17.818], [2.12, 5.49, 18.037], [3.834, 8.072, 19.343], [5.559, 5.449, 18.077], [5.478, 6.711, 19.846], [3.836, 0.072, 21.653], [8.918, 5.505, 18.264], [0.269, 2.899, 19.342], [3.836, 9.107, 23.05], [0.336, 0.074, 21.654], [0.336, 3.854, 23.041], [7.351, 2.784, 19.33], [3.838, 7.852, 21.467], [5.551, 0.134, 18.116], [7.334, 3.853, 23.039], [3.859, 0.689, 13.689], [2.086, -0.243, 23.471], [9.07, 1.417, 19.673], [2.725, 0.71, 16.006], [9.028, 3.987, 19.706], [2.088, 6.443, 21.948], [9.082, 2.561, 23.414], [2.065, 6.727, 19.799], [3.952, 1.504, 18.055], [3.811, 2.923, 19.379], [0.47, 8.21, 19.361], [9.089, 7.813, 23.424], [7.314, 8.195, 19.389], [5.724, 4.88, 16.033], [1.983, 4.77, 16.036], [7.337, 5.328, 21.655], [9.085, 1.191, 21.943], [2.105, 9.31, 19.566], [9.088, 6.444, 21.949], [2.088, 5.002, 23.468], [0.154, 1.829, 17.54], [9.181, 9.251, 19.382], [9.195, 6.762, 19.786], [1.95, 1.493, 19.682], [2.087, 2.561, 23.406], [0.331, 2.601, 21.457], [9.087, -0.244, 23.475], [2.086, 1.19, 21.937], [7.336, 2.601, 21.454], [2.014, 4.023, 19.494], [9.086, 5.001, 23.469], [0.338, 5.326, 21.654], [0.632, 2.505, 14.227], [0.336, 7.852, 21.467], [9.072, 0.191, 17.912], [0.336, 9.108, 23.05], [5.587, 6.444, 21.947], [5.585, 2.559, 23.408], [2.247, 0.264, 17.967], [0.15, 4.47, 17.834], [0.735, 7.1, 17.632], [3.837, 5.326, 21.65], [2.086, 7.814, 23.421], [8.967, 4.278, 15.139], [5.559, 9.236, 19.621], [3.842, 9.489, 17.829], [7.425, 6.329, 14.272], [7.857, 1.744, 14.481], [-0.23, 8.197, 16.071], [3.875, 4.122, 15.533], [7.452, 4.19, 17.748], [6.985, 3.12, 15.858], [7.192, 6.73, 18.074], [7.23, -0.234, 14.831], [0.362, 3.414, 15.981], [9.485, 1.887, 13.168], [5.401, -0.12, 15.85], [2.233, 1.74, 13.095], [7.346, 1.608, 17.54], [10.042, 6.766, 14.198], [10.235, 6.649, 12.092], [4.934, 2.311, 15.569], [3.812, 4.219, 17.796]]}, "run_times": ["melt and quench of 2 cells with the learned potential PET-MAD, 64 runs (164 atoms): 2,241 to 4,167 s each on 4 vCPUs (AMD EPYC, Intel Xeon).", "r²SCAN relaxation, 127 runs (164 atoms): 98 to 1,196 s each on 16 vCPUs (AMD EPYC, Intel Xeon).", "HSE06 single point, 4 runs (164 atoms): 420 to 508 s each on 16 vCPUs (AMD EPYC)."]}